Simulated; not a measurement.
{"formula": "K3CaPu2O9", "space_group": "P-3m1", "property": "effective masses", "method": {"name": "r²SCAN without spin–orbit coupling or phonons, as the bare bands' conductivity masses, averaged over each edge's carriers at 300 K", "program": "The DFT code and BoltzTraP2 26.3.1"}, "notes": ["A carrier's mass is the harmonic mean over directions.", "The distance to the next band is the least at one k-point, among the states within 0.1 eV of the edge.", "The masses are averaged over magnetic domains.", "A density-of-states mass is that of one band with both spins which would hold as many carriers.", "The moments are held in their order, which a real crystal may have lost at 300 K. Another order, even of nearly the same energy, can halve or double a heavy mass.", "Values are capped at 50 mₑ. A heavier mass is only rough, and the interpolation's noise can make it far too light.", "In reality an actinide's 5f bands are much changed by spin–orbit coupling and by correlation, which are left out, so the figures for any edge that is made of them are only a rough guide.", "The remaining notes are on the crystal's structure and ground state.", "A partly filled 5f shell has several states in r²SCAN, and a calculation can end in one that is up to 0.1 eV per atom above the lowest, with another gap and another ranking of the magnetic orders.", "r²SCAN puts the filled 5f levels of plutonium too high and the empty ones too low, so the real gap may be much wider than r²SCAN's, as it was by 1.5 to 2 eV in our tests of three dioxides.", "With spin–orbit coupling a gap in r²SCAN is usually too narrow, so it needn't be nearer the real one than the gap without.", "r²SCAN can choose the wrong magnetic order, or give one to a crystal that really has none."], "caution": "Some of these results are doubtful; see the notes after them.", "structure": {"cell": {"a": 6.015, "c": 7.385}, "sites": [["K", "1a", 0, 0, 0], ["K", "2d", "1/3", "2/3", 0.3419], ["Ca", "1b", 0, 0, 0.5], ["Pu", "2d", "1/3", "2/3", 0.835], ["O", "3e", 0.5, 0, 0], ["O", "6i", 0.1791, 0.8209, 0.6844]], "relaxed_in": "r²SCAN", "starting_structure": "a calculated one from the Alexandria database"}, "values": {"electron_mass_mₑ": 5.2, "electron_masses_by_direction_mₑ": {"in the ab plane": 3.5, "along c": "over 50"}, "electron_density_of_states_mass_mₑ": 3.5, "effective_density_of_conduction_states_at_300_K_per_cm3": 1.7e+20, "conduction_bottom_at": "Γ", "distance_to_the_next_conduction_band_of_its_spin_eV": 0.12, "distance_to_the_conduction_bottom_of_the_other_spin_eV": 0.18, "hole_mass_mₑ": 6.6, "hole_masses_by_direction_mₑ": {"in the ab plane": 4.7, "along c": 46}, "hole_density_of_states_mass_mₑ": 3.9, "effective_density_of_valence_states_at_300_K_per_cm3": 1.9e+20, "valence_top_at": "M", "distance_to_the_next_valence_band_of_its_spin_eV": 0.88, "distance_to_the_valence_top_of_the_other_spin_eV": 1.14}, "ground_state": {"method": "r²SCAN", "program": "dft", "energy_above_hull_meV_per_atom": 24, "magnetic_order": "ferrimagnetic"}, "notes_on_the_results": {"notes": ["Electrons, whose edge lies at Γ: 3.53 mₑ in the ab plane and 93 along c, with a harmonic mean of 5.19. Their density-of-states mass, that of one band with both spins which would hold as many carriers as all their valleys do, is 3.55 mₑ. At the edge's own wavevector, the next band of its spin lies 0.36 eV higher. Among the states within 0.1 eV of the edge, that vertical distance falls to about 0.12 eV. The other spin's edge lies about 0.18 eV higher.", "The gap of these bands, 0.58 eV, is well under HSE06's, 2.34, so their edges may be other states than the real ones, or have other shapes.", "The remaining notes are on the crystal's structure and ground state.", "The ground state's moments on plutonium are the spins alone, without the orbital moments that spin–orbit coupling brings. The real moments on plutonium, and their order, may be quite different, or they may vanish.", "A distortion to a lower symmetry strains the crystal by up to 0.3% and shifts atoms by up to 0.09 Å, which is averaged out in the structure that is given."], "on_the_method": {"known_error": "We have no test on magnets or on bands as narrow as its electrons' and holes', whose masses depend strongly on the functional, and whose real carriers often hop as small polarons."}}, "run_times": {"this_property": ["r²SCAN single point with band energies, 4 runs (15 atoms, 160 k-points, spin-polarised): from 1.7 min (bands at 220 k-points) to 3.1 min (bands at 320 k-points) on 16 vCPUs (Intel Xeon), summing to 9.3 min.", "BoltzTraP2, band interpolation and Boltzmann transport (15 atoms, 8 bands, 249 irreducible k-points): 4 s on 4 vCPUs (AMD EPYC).", "Together these used 2.5 vCPU-hours."]}}